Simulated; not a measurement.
{"formula": "CeTcAsN", "space_group": "P4/nmm", "property": "optical response and colour of a metal", "method": {"name": "r²SCAN", "program": "dft", "known_error": "In our tests on 21 metals, its reflectance near 633 nm missed the measured one by 4 percentage points in the median, but by 19 to 28 in copper, TiN and AuAl₂, and in an earlier test by 38 in VN."}, "notes": ["The spectrum is that of independent particles, without local fields or spin–orbit coupling. The free electrons' damping isn't calculated, but taken as 0.1 eV. The transitions between bands are smeared by 0.1 eV, and their lifetimes, which would smooth peaks and dips, are left out.", "A reflectance is a flat surface's at normal incidence, and the colour is that of its mirror reflection in daylight. They and ε are means over polarisations. The film is free-standing and has that mean ε, and the sunlight is AM1.5G. The sphere is far smaller than the wavelength, and a value for a range is a mean over photon energy. The dip is the lowest clear local minimum from 390 to 750 nm, and its place is only rough.", "These are the figures of the magnetic order that is given, and can change much with that order. The plasma energy and colour can be far off if the moments are false. Correlation, which makes the electrons of a narrow f band heavier, is left out, so the real plasma energies are probably lower. r²SCAN misplaces the f levels of Ce, so the transitions from or to them are unreliable.", "The lowest plasmon is taken as the first energy at which ε₁ rises through zero with an ε₂ under 2, or under 5 if that zero is sharp. The strongest peak of energy loss can lie far higher. Over 8 eV ε₁ often grazes zero, so the plasmon can be many eV wide, and another zero could have counted. Its energy hasn't been tested against measurement.", "The remaining notes are on the crystal's structure and ground state.", "r²SCAN leaves the 4f electron of trivalent Ce at the Fermi level, which can make an insulator a metal. A partly filled 4f shell has several states in r²SCAN, and a calculation can end in one that is up to 0.1 eV per atom above the lowest.", "r²SCAN can give a metal moments that are too large, or that the real one lacks, and can choose the wrong order."], "caution": "The crystal's structure or ground state is in some doubt; see the notes after the results.", "values": {"unscreened_plasma_energy_of_free_electrons_eV": 2.55, "least_unscreened_plasma_energy_over_polarisations_eV": 0.51, "polarisation_of_plasmon_and_onset": "across c", "lowest_plasmon_eV": 16.77, "interband_onset_eV": null, "reflectance_percent": {"450 nm": 35, "550 nm": 45, "633 nm": 45, "650 nm": 46}, "permittivity_at_633_nm": {"ε1": 6.6, "ε2": 16}, "dip_in_reflectance": {"wavelength_nm": 480, "reflectance_percent": 33}, "interband_ε2": {"0.5 eV": 19, "0.75 eV": 19, "1 eV": 21, "1.25 eV": 22, "1.5 eV": 15, "2 eV": 16, "3 eV": 14, "5 eV": 7.2}, "colour_CIELAB": {"L*": 72, "a*": -2, "b*": 10, "C*": 10}, "sunlight_absorbed_by_an_opaque_piece_percent": 54, "daylight_through_a_10_nm_film_percent": 30, "width_of_hyperbolic_range_eV": 0.01, "absorption_of_a_small_sphere_in_water_um2_per_um3": {"400 to 700 nm": 13, "700 to 1350 nm": 5.3}, "mean_interband_ε2_from_800_to_2500_nm": 20}, "structure": {"origin_choice": 2, "cell": {"a": 3.983, "c": 8.816}, "sites": [["Ce", "2c", 0.25, 0.25, 0.3742], ["Tc", "2a", 0.75, 0.25, 0], ["As", "2c", 0.25, 0.25, 0.8291], ["N", "2b", 0.75, 0.25, 0.5]], "relaxed_in": "r²SCAN", "starting_structure": "a calculated one from the Alexandria database"}, "ground_state": {"method": "r²SCAN", "program": "dft", "energy_above_hull_meV_per_atom": 3, "magnetic_order": "ferromagnetic", "kind_of_order_is_decided_in_this_method": false}, "notes_on_the_results": {"notes": ["The free electrons' plasma energy is 2.55 eV (3.1 across c and 0.5 along c). The plasmon is given for light polarised across c, where the crystal conducts best. That polarisation's ε₁ first rises through zero at 0.50 eV, but with an ε₂ of 33 that is too damped to count as a plasmon. The lowest zero that is sharp, or has little loss, is the plasmon at 16.77 eV.", "Up to 8 eV, the mean ε₂ of the transitions between bands has local peaks of 23 at 1.2 eV and 14 at 3.1 eV. For light polarised across c, the ε₂ of the transitions between bands is already over 1 at 0.3 eV, the lowest energy that is looked at, so no onset is given. A clear window, in which it stays under 1 just above the plasmon, is looked for only where the plasmon lies under 5 eV.", "At 633 nm, depending on the polarisation, it reflects 46% across c and 44% along c, a contrast of 2 points.", "Between 0.5 and 5 eV, a small sphere of it in water absorbs with its most prominent peak at 2.48 eV, where its cross-section for each volume is 20 μm² per μm³ and ε is 1.6 + 7.1i for the polarisation that absorbs most. By 5 eV that cross-section has risen further, to 52. The sphere's plasmon needs ε₁ near −3.5 and a small ε₂.", "From 6.09 eV to 8 eV, the highest that is looked at, ε₁ is negative for one polarisation and positive for another, and that is the widest of several such stretches. But to count as hyperbolic it has to be larger in size than ε₂ in both, and no such range is 0.05 eV wide. Within that stretch it comes nearest at 6.68 eV, where ε is 1.2 + 5.0i across c and −1.4 + 7.3i along c.", "The remaining notes are on the crystal's structure and ground state.", "The magnetic order is undecided, since the lowest states are too close to rank with confidence."]}, "run_times": {"this_property": ["r²SCAN single point with independent-particle optics (8 atoms, 800 k-points, 76 empty bands, k·p interpolation between the k-points, spin-polarised): 18 min on 16 vCPUs (Intel Xeon)."]}}